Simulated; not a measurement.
{"formula": "Mo2TeSe3", "space_group": "P3m1", "property": "infrared spectrum", "method": {"name": "r²SCAN+rVV10, from the harmonic vibrations at Γ and the Born charges, with the response to a field in r²SCAN", "program": "dft", "known_error": "In our tests of r²SCAN on 200 measured infrared and Raman lines of 41 crystals, half of the frequencies were within 1.6% and nine in ten within 7%, soft ones worst, but no intensity was compared with a measurement."}, "notes": ["By symmetry, the optical modes are 5A1 + 5E, seen in both Raman and infrared spectra.", "Only a few kinds of bond are examined in naming a mode's motion, so it may also stretch others.", "The lines are at their harmonic, transverse frequencies. Stability away from Γ wasn't calculated. Intensities are areas, averaged over directions and for a mole of the formula as it's written. A relative one has the largest as 100. Brackets give the direction of the field that is absorbed. Only the main shares of the kinetic energy are given.", "The values leave out spin–orbit coupling.", "The remaining notes are on the crystal's structure and ground state.", "Without spin–orbit coupling, a narrow gap in r²SCAN+rVV10 of a compound of Sb, Te, Hg or Tl can be too wide as well as too narrow."], "caution": "The crystal's structure or ground state is in some doubt; see the notes after the results.", "structure": {"cell": {"a": 3.362, "c": 13.361}, "sites": [["Mo", "1a", 0, 0, 0], ["Mo", "1b", "1/3", "2/3", 0.4839], ["Te", "1a", 0, 0, 0.6244], ["Se", "1a", 0, 0, 0.3624], ["Se", "1b", "1/3", "2/3", 0.1228], ["Se", "1b", "1/3", "2/3", 0.8774]], "relaxed_in": "r²SCAN+rVV10", "starting_structure": "a calculated one from the Materials Project"}, "values": {"infrared_active_lines": 10, "strongest_line_cm-1": 267, "its_intensity_km_per_mol": 168, "total_intensity_km_per_mol": 293, "highest_polar_longitudinal_frequency_cm-1": 349, "lines": [{"frequency_cm-1": 25, "symmetry": "E (⊥ c)", "relative_intensity": 0, "raman_active": true, "kinetic_energy": "Se 46%, Mo 35%, Te 20%"}, {"frequency_cm-1": 42, "symmetry": "A1 (∥ c)", "relative_intensity": 0, "raman_active": true, "kinetic_energy": "Se 45%, Mo 35%, Te 20%"}, {"frequency_cm-1": 140, "symmetry": "E (⊥ c)", "relative_intensity": 11, "raman_active": true, "kinetic_energy": "Te 50%, Se 45%"}, {"frequency_cm-1": 166, "symmetry": "E (⊥ c)", "relative_intensity": 0, "raman_active": true, "kinetic_energy": "Se 100%"}, {"frequency_cm-1": 204, "symmetry": "A1 (∥ c)", "relative_intensity": 0, "raman_active": true, "kinetic_energy": "Te 51%, Se 43%", "motion": "stretches Mo–Te"}, {"frequency_cm-1": 244, "symmetry": "A1 (∥ c)", "relative_intensity": 0, "raman_active": true, "kinetic_energy": "Se 100%"}, {"frequency_cm-1": 267, "symmetry": "E (⊥ c)", "relative_intensity": 100, "raman_active": true, "kinetic_energy": "Mo 64%, Se 29%", "motion": "stretches Mo–Se and Mo–Te"}, {"frequency_cm-1": 280, "symmetry": "E (⊥ c)", "relative_intensity": 47, "raman_active": true, "kinetic_energy": "Mo 62%, Se 38%", "motion": "stretches Mo–Se"}, {"frequency_cm-1": 328, "symmetry": "A1 (∥ c)", "relative_intensity": 8, "raman_active": true, "kinetic_energy": "Mo 62%, Se 31%", "motion": "stretches Mo–Se and Mo–Te"}, {"frequency_cm-1": 348, "symmetry": "A1 (∥ c)", "relative_intensity": 7, "raman_active": true, "kinetic_energy": "Mo 62%, Se 38%", "motion": "stretches Mo–Se"}]}, "ground_state": {"method": "r²SCAN+rVV10", "program": "dft", "energy_above_hull_meV_per_atom": 21, "magnetic_order": "none"}, "notes_on_the_results": {"notes": ["The Born charges, as means over directions and each element's atoms, are −1.66 for Mo, 1.31 for Te and 0.67 for Se. A line's dipole needn't follow from the mean Born charges, since their principal values run from −2.51 to −0.92 for Mo, from 0.57 to 1.69 for Te and from 0.31 to 0.82 for Se.", "The remaining notes are on the crystal's structure and ground state.", "Learned potentials relaxed some other structures of this formula and put them higher, and DFT didn't calculate them, so one may still be lower."]}, "run_times": {"this_property": ["r²SCAN+rVV10 finite-difference Γ-point phonons with their ground state (6 atoms, 225 k-points): 2.1 min on 4 vCPUs (Intel Xeon 6975P-C).", "r²SCAN DFPT permittivity and Born charges with their ground state (6 atoms, 225 k-points, further k-points of its own for the field's response): 70 s on 4 vCPUs (Intel Xeon 6975P-C).", "Together these used 13 vCPU-minutes."]}}